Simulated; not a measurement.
{"formula": "InSb", "space_group": "F-43m", "property": "the electronic and static permittivities, Born charges and optical vibrations at Γ", "method": {"name": "the dielectric response, starting from the crystal as relaxed in r²SCANh", "program": "our DFT code", "as_run": ["Our DFT code calculated the response to a field and the vibrations at Γ by perturbation theory in r²SCANh, for the relaxed crystal."], "in_general": "Perturbation theory gives the electronic permittivity and, except in most magnets, the Born charges. Where it can't take the ground state's functional, another stands in. Harmonic vibrations give the ions' part. Against measurements, r²SCAN's electronic permittivity was typically 5% off (HSE06's 2%), at worst 31% high or 66% low, and the top frequency 3%. Across 120 crystals, r²SCAN's static permittivity was typically 4% off below 20, and 21% above. Our DFT code gives the electrons' response and force constants. A repeat uses VASP. Our own scripts take slopes where runs give only forces or Berry phases, impose symmetry and sum rules, find the modes, and apply Gonze and Lee's formulas."}, "notes": ["Our DFT code calculated the response to a field and the vibrations at Γ by perturbation theory in r²SCANh, for the relaxed crystal."], "caution": "Some of these results are doubtful; see the notes after them.", "values": {"electronic_permittivity": null, "static_permittivity": null, "refractive_index": null, "birefringence": null, "lowest_optical_vibration_at_Γ_in_cm⁻¹": null, "highest_vibration_at_Γ_without_the_longitudinal_shift_in_cm⁻¹": null, "highest_vibration_at_Γ_with_the_longitudinal_shift_in_cm⁻¹": null}, "structure": {"cell": {"a": 6.533}, "sites": [["In", "4a", 0, 0, 0], ["Sb", "4c", 0.25, 0.25, 0.25]], "relaxed_in": "r²SCANh", "starting_structure": "a measured one from the Crystallography Open Database"}, "notes_on_the_results": {"notes": ["This tool's values are printed only as calculated, and are too unsure to count as results. The response to a field didn't converge with the k-points of our usual mesh, nor with those of a finer one.", "Electronic permittivity ε∞, with the ions held: 13.43. Well below the gap and above the vibrations, the mean gives a refractive index of 3.664.", "Born charges in e, as means over directions: In +2.35, Sb −2.35.", "Static permittivity, with the ions free and the cell held: 15.5. The ions' part comes from the vibration at 178 cm⁻¹, whose kinetic energy is 51% In and 49% Sb.", "Optical vibrations at Γ, without the longitudinal shift, in cm⁻¹: 178* (×3). Those marked * are infrared-active. With the field that a long polar wave brings, the highest frequency in any direction is 191 cm⁻¹."], "on_the_method": {"caveats": ["This tool's values are printed only as calculated, and are too unsure to count as results."]}}, "run_times": {"this_calculation": ["Our DFT code, r²SCANh DFPT Γ-point phonons with their ground state (2 atoms, 8×8×8 k-mesh): 61 s on 32 vCPUs (Intel Xeon).", "Our DFT code, r²SCANh single point (2 atoms, 5×5×5 k-mesh): 5 s on 16 vCPUs (Intel Xeon).", "Our DFT code, r²SCANh DFPT permittivity and Born charges with their ground state (2 atoms, 5×5×5 k-mesh): 71 s on 16 vCPUs (Intel Xeon).", "Our DFT code, r²SCANh DFPT permittivity and Born charges with their ground state (2 atoms, 432 k-points): 41 s on 32 vCPUs (AMD EPYC).", "Together these used 75 vCPU-minutes."]}}